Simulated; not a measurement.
{"formula": "VRh5", "space_group": "Cmmm", "property": "orbital make-up of the electronic states", "method": {"name": "r²SCAN, with Löwdin's projections of the states", "program": "our DFT code", "known_error": "In our tests on 61 crystals, our DFT code and VASP agreed within 0.05 eV on a centre and 1 point on a share nine times in ten, but another choice of orbitals often changes a share by 10 to 60% of itself, and typically moves a centre by 0.1 eV, or by 0.3 for an early metal's d and 0.7 for a metal's p."}, "notes": ["Our DFT code projects the states on free atoms' orbitals, made orthogonal by Löwdin's method, and our own script averages over energy, so counts and shares are approximate.", "A shell's centre is the mean energy of the middle 80% of its filled states, over all its element's atoms, and its marks are the means around their 10% and 90% points. Its count includes its share of the bonds, so a formally empty shell has one too.", "Energies are from the Fermi level, and states are counted down to −12 eV, or −17 for V 3d. A shell may have gaps between its marks, so its centre is a mean and needn't be a level. Weight in a distant band can pull a mark far out, and the centre too.", "Densities of states are of both spins, and are converged to about 5%, except beside narrow peaks and in dips. Those at the Fermi level are averaged over about 0.1 eV, so beside a steep edge they take in its tail.", "The rest of the states lies in shells that aren't named, such as most elements' outer s, or in no orbital, as between the atoms. Most metals' empty p shells aren't projected on, so their neighbours' counts and shares take in part of that weight."], "structure": {"cell": {"a": 3.786, "b": 11.286, "c": 3.803}, "sites": [["V", "2a", 0, 0, 0], ["Rh", "2c", 0.5, 0, 0.5], ["Rh", "4i", 0, 0.3395, 0], ["Rh", "4j", 0, 0.1642, 0.5]], "relaxed_in": "r²SCAN", "starting_structure": "a calculated one from the Open Quantum Materials Database"}, "values": {"filled_shells": {"V 3d": {"electrons_per_atom": 3.7, "centre_eV": -2.39, "lower_mark_eV": -5.1, "upper_mark_eV": -0.5}, "Rh 4d": {"electrons_per_atom": 8.2, "centre_eV": -3.06, "lower_mark_eV": -5.3, "upper_mark_eV": -0.8}}, "states_at_the_fermi_level_per_eV_per_atom": 0.71, "mean_states_per_eV_per_atom_in_ranges_from_the_fermi_level": {"−1.5 to 0 eV": 1.26, "−0.3 to 0 eV": 0.81, "0 to 0.3 eV": 0.74, "0 to 1.5 eV": 1.15}, "shares_at_the_fermi_level_percent": {"Rh 4d": 82, "V 3d": 10, "the rest": 8}, "states_at_the_fermi_level_per_eV_per_atom_of_its_element": {"V 3d": 0.42, "Rh 4d": 0.7}}, "ground_state": {"method": "r²SCAN", "program": "our DFT code", "energy_above_hull_meV_per_atom": 0, "magnetic_order": "none"}, "notes_on_the_results": {"notes": ["Within 1.5 eV of the Fermi level the density of states, per eV and atom and averaged over about 0.1 eV, is highest (1.56) at +1.45 eV. Within 1.5 eV of the Fermi level it is lowest (0.71) at the Fermi level."]}, "run_times": {"this_property": ["Our DFT code, r²SCAN single point with density of states (6 atoms, 900 k-points, 5,508-point k-mesh for the density of states): 21 s on 16 vCPUs (AMD EPYC)."]}}